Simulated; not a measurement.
{"formula": "CoRh2Pt9", "space_group": "P4/mmm", "property": "Bader charges", "method": {"name": "r²SCAN, with Bader's analysis of the density", "program": "our DFT code", "known_error": "In our tests on over 100 crystals, our DFT code's and VASP's mean charges of an element differed by 0.01 e in the median, and by about 0.3 e at most, in perchlorates, where our DFT code's match a calculation with all the electrons."}, "notes": ["Sites are numbered by element in the order of the structure's list, and are given only where an element's atoms differ by 0.05 e or more.", "A Bader charge is not an oxidation state: in a salt it's usually smaller, and in an alloy it also counts how the atoms share the space.", "Our own script averages the atoms' charges, and gives any maximum of the density on a bond between two like atoms of a non-metal or metalloid to those atoms.", "Electrons between the atoms, as in an electride, count as an atom's unless the density has a maximum there.", "The values leave out spin–orbit coupling.", "The remaining notes are on the crystal's structure and ground state.", "r²SCAN puts the magnetic metals Cr, Fe and Co too low in energy beside many of their compounds, so one that has been made can seem unstable, most of all where that element is among its competing phases.", "r²SCAN can give a metal moments that are too large, or that the real one lacks, and can choose the wrong order."], "values": {"mean_charges_e": {"Co": 0.79, "Rh": 0.26, "Pt": -0.15}, "charges_of_unlike_sites_e": {"Pt1": -0.22, "Pt2": -0.09, "Pt3": -0.11, "Pt4": -0.18}, "mean_basin_volumes_Å3": {"Co": 9.7, "Rh": 13.4, "Pt": 15.6}}, "structure": {"cell": {"a": 3.892, "c": 11.71}, "sites": [["Co", "1a", 0, 0, 0], ["Rh", "2g", 0, 0, 0.3366], ["Pt", "1c", 0.5, 0.5, 0], ["Pt", "2e", 0, 0.5, 0.5], ["Pt", "2h", 0.5, 0.5, 0.3291], ["Pt", "4i", 0, 0.5, 0.1629]], "relaxed_in": "r²SCAN", "starting_structure": "a calculated one from the Alexandria database"}, "ground_state": {"method": "r²SCAN", "program": "our DFT code", "energy_above_hull_meV_per_atom": 10, "magnetic_order": "antiferromagnetic"}, "run_times": {"this_property": ["Our DFT code, r²SCAN single point with Bader charges (24 atoms, 324 k-points, spin-polarised): 93 s on 16 vCPUs (AMD EPYC)."]}}